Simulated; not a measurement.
{"formula": "CaTbMo2O8", "space_group": "I-4", "property": "magnetic ground state among collinear orders", "method": {"name": "r²SCAN+U (U = 2.7 eV on Mo)", "program": "our DFT code", "known_error": "On oxides and halides with a U in our tests, it told rightly whether a magnet has a net moment or is an antiferromagnet in 158 of 184, missed measured ordered moments by 0.3 μB on average, and gave an order to 10 of 11 that really have none. Its competing phases and elements may have used any of our builds. Put on one zero, their energies agreed within 0.13 meV per atom in nine of ten, but about one magnetic run in fifty ended in another state."}, "notes": ["The moments are spins alone, and a site's is that within a sphere whose radius is about 0.4 of its atom's shortest bond. That holds only a third to three quarters of a 4d or 5d ion's spin.", "A label such as Mo2 counts that element's sites, in the structure's order.", "Tb is calculated as trivalent, with its 4f electrons held in the core, so their moment and levels are left out. Its PAW file is pslibrary's, regenerated with an added f projector that was set by agreement with VASP.", "Tb's filled 4f level can really lie above the anions' bands, and narrow the gap greatly.", "The gap in r²SCAN+U may be too narrow, but a U on Mo or W can also open a gap in a crystal that is really a metal.", "A U can give moments to a compound with one d electron that really has none, as it does the metal SrVO₃, and VO₂, whose ions really pair."], "caution": "Some of these results are doubtful; see the notes after them.", "values": {"magnetic_order_without_4f_moments": "antiferromagnetic", "kind_of_order_is_decided_in_this_method": true, "net_moment_without_4f_moments_μB_per_formula_unit": 0.0, "site_moments_without_4f_moments_μB": {"Mo2": [0.46, -0.46]}, "list_of_orders": [{"order": "the ground state's order (spins opposed in half of the Mo2–Mo2 pairs at 5.20 Å and half at 6.72 Å)", "energy_meV_per_magnetic_atom": -1.7}, {"order": "parallel spins", "energy_meV_per_magnetic_atom": 0}, {"order": "spins opposed in none of the Mo2–Mo2 pairs at 5.20 Å and all at 6.72 Å", "energy_meV_per_magnetic_atom": 0.3}, {"order": "spins opposed in all of the Mo2–Mo2 pairs at 5.20 Å and half at 6.72 Å", "energy_meV_per_magnetic_atom": 0.5}]}, "structure": {"cell": {"a": 5.204, "c": 11.244}, "sites": [["Ca", "2a", 0, 0, 0], ["Tb", "2c", 0, 0.5, 0.25], ["Mo", "2b", 0, 0, 0.5], ["Mo", "2d", 0, 0.5, 0.75], ["O", "8g", 0.158, 0.2412, 0.4148], ["O", "8g", 0.1712, 0.7567, 0.8313]], "relaxed_in": "r²SCAN+U (U = 2.7 eV on Mo)", "starting_structure": "a calculated one from the Alexandria database"}, "ground_state": {"method": "r²SCAN+U", "program": "our DFT code", "energy_above_hull_meV_per_atom": 28}, "notes_on_the_results": {"notes": ["By their coarse meshes of k-points, the list's energies can be several meV off.", "Spins are opposed in half of the Mo2–Mo2 pairs at 5.20 Å and in half at 6.72 Å. The spins form alternating (101) layers, 4.7 Å apart.", "This is the lowest state found from five collinear starts. The list's distances and energies, per magnetic atom, are from rougher runs with fewer k-points, on the structure relaxed from parallel spins. With the full k-points, and relaxed only where that promised a gain, this state lies 1.7 meV per magnetic atom below parallel spins. Relaxing this order promised next to no gain, so its structure is the one to which the parallel start relaxed. The list leaves out the state without moments, which lies at +619. The atoms that count as magnetic here are half of the Mo.", "The electrons with a U may settle in several states, and this is the lowest that a search found in this cell."]}}